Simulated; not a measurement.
{"formula": "Zr2N2Se", "space_group": "P-3m1", "property": "band gap under pressure", "method": {"name": "r²SCAN, from cells of slightly less and more volume with the shape and atoms relaxed, at 0 K", "program": "dft", "known_error": "In our tests of r²SCAN on nine mostly stiff crystals without moments, the gap's dE/d ln V was on average 1.0 eV from the measured one and its dE/dP 7 meV per GPa, though a soft crystal's error per GPa can be many times that."}, "caution": "Some of these results are doubtful; see the notes after them.", "structure": {"cell": {"a": 3.649, "c": 6.657}, "sites": [["Zr", "2d", "1/3", "2/3", 0.3045], ["N", "2d", "1/3", "2/3", 0.6306], ["Se", "1a", 0, 0, 0]], "relaxed_in": "r²SCAN", "starting_structure": "a calculated one from the Materials Project"}, "values": {"gap_slope_with_pressure_meV_per_GPa": 0.1, "gap_slope_with_log_volume_eV": -0.02, "least_direct_gap_slope_with_log_volume_eV": -0.97, "hydrostatic_bulk_modulus_GPa": 158}, "ground_state": {"method": "r²SCAN", "program": "dft", "energy_above_hull_meV_per_atom": 13, "band_gap_eV": 0.66, "magnetic_order": "none"}, "notes_on_the_results": {"notes": ["With 2% less and more volume (steps of 0.02 in ln V), and the shape and atoms relaxed, the pressure changes by +3.30 and −3.03 GPa, which is a bulk modulus of 158 GPa. Each 1% of volume changes a by 0.31% and c by 0.38%.", "The r²SCAN gap changes by 0 meV when squeezed and by −1 meV when stretched, so dE/d ln V is −0.02 eV and dE/dP is 0.1 meV per GPa.", "The least direct gap changes by +18 meV when squeezed and by −20 meV when stretched, so its dE/d ln V is −0.97 eV and its dE/dP is 6.1 meV per GPa.", "A slope of under 1 eV in the volume is within the method's error, so even its sign is unsure.", "The remaining notes are on the crystal's structure and ground state.", "The crystal lies 13 meV per atom above another structure of this formula, one from the Materials Project in space group P6_3/mmc.", "At its size, the gap in r²SCAN is typically 20 to 40% too narrow, by our tests, and can be under half the real one."]}, "run_times": {"this_property": ["r²SCAN relaxation in a fixed cell, 5 runs (5 atoms, 576 k-points): from 10 s (1 step) to 18 s (4 steps) on 4 vCPUs (AMD EPYC), summing to 73 s.", "r²SCAN single point with band energies, 3 runs (5 atoms, 375 k-points, bands at 39 k-points): 7 s each on 4 vCPUs (AMD EPYC), summing to 21 s.", "Together these used 6.3 vCPU-minutes."]}}